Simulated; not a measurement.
{"formula": "HgZn3Te4", "space_group": "Pmn2_1", "property": "point defect", "of": {"defect": "Te on Hg's site"}, "method": {"name": "DD-RSH-CAM supercell at one k-point, with the atoms held where r²SCAN+rVV10 left them after a search in PBEsol, and corrected for its size", "program": "VASP 6.6.1, with our DFT code for the band gap and the permittivities, and pydefect 0.10.1 for the correction", "known_error": "This sort of defect wasn't checked systematically, but donors' levels deeper than 0.1 eV were 0.4 eV from measured ones on average, and anion vacancies' 0.2 eV."}, "notes": ["Charges from +4 to −2 were calculated, in a supercell of 48 atoms whose images lie 10.4 Å apart. There, at one mean-value k-point, away from Γ, VASP relaxed 28 defect structures with PBEsol, and then, with r²SCAN+rVV10, the best at each charge that the defect held. A relaxation stops, often at its first step in the second functional, once it is predicted to gain under 4 meV more in the first or 8 meV in the second, and that gain is counted. One that runs out of steps may have up to 50 meV left. The size correction (after Kumagai and Oba) uses a static permittivity of 11.6 to 12.3 by axis.", "Only the nearest neighbours are listed, so longer bonds may be left out.", "The remaining notes are on the crystal's structure and ground state.", "Without spin–orbit coupling, a narrow gap in r²SCAN+rVV10 of a compound of Sb, Te, Hg or Tl can be too wide as well as too narrow.", "With spin–orbit coupling a gap in r²SCAN+rVV10 is usually too narrow, so it needn't be nearer the real one than the gap without."], "caution": "Some of these results are doubtful; see the notes after them.", "structure": {"cell": {"a": 8.719, "b": 7.549, "c": 7.193}, "sites": [["Hg", "2a", 0, 0.1658, 0], ["Zn", "2a", 0, 0.8273, 0.4953], ["Zn", "4b", 0.2496, 0.335, 0.4935], ["Te", "2a", 0, 0.1617, 0.3906], ["Te", "2a", 0, 0.8155, 0.8617], ["Te", "4b", 0.2388, 0.6594, 0.3604]], "relaxed_in": "r²SCAN+rVV10", "starting_structure": "a calculated one from the Alexandria database"}, "values": {"host_band_gap_eV": 2.04, "stable_charges": [2, 1, 0, -2], "further_charges_may_be_stable": true, "transition_levels": [{"charges": "+2/+1", "above_valence_band_eV": 0.12, "below_conduction_band_eV": 1.92}, {"charges": "+1/0", "above_valence_band_eV": 0.35, "below_conduction_band_eV": 1.7}, {"charges": "0/-2", "above_valence_band_eV": 1.36, "below_conduction_band_eV": 0.68}]}, "ground_state": {"method": "r²SCAN+rVV10", "program": "our DFT code", "energy_above_hull_meV_per_atom": 9, "magnetic_order": "none"}, "notes_on_the_results": {"notes": ["VASP then ran DD-RSH-CAM on five of the defect's structures and on the perfect cell, with the atoms held. Those are the states that were stable in r²SCAN or might become so, and the hybrid hasn't tested any other charge. The valence-band top is the perfect cell's highest level, moved by r²SCAN's step from its k-point to the true top, and the gap of 2.0 eV is DD-RSH-CAM's by our DFT code. These values leave out spin–orbit coupling, which narrows the ground state's gap by 0.25 eV. DD-RSH-CAM's share of exact exchange falls from 100% at short range to 12% at long range, which is the inverse of the crystal's electronic permittivity, and is half way between at 0.4 Å.", "As the Fermi level rises through the gap, the defect's charge goes from +2 to +1, then 0, then −2. (+2/+1) lies 0.12 eV above the valence-band top and 1.92 eV below the conduction-band bottom. (+1/0) lies 0.35 eV above the valence-band top and 1.70 eV below the conduction-band bottom. (0/−2) lies 1.36 eV above the valence-band top and 0.68 eV below the conduction-band bottom. It takes more than one electron at once, but there the charge −1 lies 0.05 eV higher, so near that a negative U isn't shown.", "Counting from the valence-band top, the study from r²SCAN+rVV10's energies, in HSE06's gap of 1.6 eV, has (+2/+1) at 0.03 eV; (+1/0) at 0.23 eV; (0/−2) at 1.17 eV. That puts (+2/+1) 1.62 eV, (+1/0) 1.42 eV and (0/−2) 0.48 eV below HSE06's conduction-band bottom.", "At a charge of +2, it has 4 Te at 2.92 to 3.05 Å, where Hg had 4 Te at 2.82 Å. At a charge of +1, with one unpaired electron and 86% of the atoms' spin on two Te, it has 4 Te at 2.90 to 3.36 Å, where Hg had 4 Te at 2.82 Å, and lies 0.6 Å off the site. At a charge of 0, it has 3 Te at 2.92 Å, where Hg had 4 Te at 2.82 Å (of which 1 Te is now 3.68 Å away), and lies 1.0 Å off the site. At a charge of −2, it has 2 Zn at 2.63 to 3.15 Å and 2 Te at 2.82 to 3.01 Å, where Hg had 4 Te at 2.82 Å (of which 2 Te are now 3.84 Å away), and lies 1.9 Å off the site, and one Te atom has moved 1.2 Å away from the defect's site.", "That near the valence-band top, and at so high a charge, (+2/+1) may not lie in the gap at all, given the error of the correction for the cell's size.", "The charge +1 is stable by only 0.11 eV, which is within this method's error, so it may not be stable at all."]}, "run_times": {"this_property": ["Our DFT code, r²SCAN DFPT permittivity and Born charges with their ground state (16 atoms, 48 k-points, 180-point k-mesh for the density and further k-points of its own for the field's response): 12 s on one H100 GPU.", "Our DFT code, RPA@r²SCAN dielectric matrix at one q-point with its ground state (16 atoms, 2 k-points, 1,975 empty bands, 150 eV screening cutoff): 93 s on 16 vCPUs (AMD EPYC).", "Our DFT code, DD-RSH-CAM single point (16 atoms, 36 k-points): 2.2 min on 32 vCPUs (Intel Xeon).", "Our DFT code, DD-RSH-CAM's screened stand-in single point with band energies (16 atoms, 36 k-points, bands at 2 k-points): 2.9 min on 32 vCPUs (Intel Xeon).", "Our DFT code, r²SCAN single point, 2 runs (16 atoms): 12 s (24 k-points) and 52 s (96 k-points) on 4 vCPUs.", "Our DFT code, r²SCAN single point with band energies (16 atoms, 24 k-points, bands at 54 k-points): 18 s on 16 vCPUs (AMD EPYC).", "Our DFT code, r²SCAN single point with band energies, 2 runs (16 atoms): 21 s (54 k-points, bands at 4 k-points) and 34 s (24 k-points, bands at 9 k-points) on 4 vCPUs.", "Our DFT code, HSE06 single point with band energies (16 atoms, 36 k-points, bands at 2 k-points): 2.8 min on 32 vCPUs (AMD EPYC).", "Our DFT code, r²SCAN DFPT Γ-point phonons, permittivity and Born charges with their ground state (16 atoms, 48 k-points, 180-point k-mesh for the density and further k-points of its own for the field's response): 13 min on 16 vCPUs (Intel Xeon).", "pydefect, finite-size charge corrections, 30 runs: 2 to 3 s each on 4 vCPUs (AMD EPYC), summing to 75 s.", "Its runs, timed or not, include those on the perfect crystal, and the semilocal search for the defect's structures."]}}